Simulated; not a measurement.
{"formula": "BaSi(AsO4)2", "space_group": "C2/m", "property": "electric field gradients and quadrupole couplings", "method": {"name": "r²SCAN", "program": "dft", "known_error": "In our tests on 74 crystals, 83 quadrupole couplings of various elements lay typically 10% from the measured ones, and within 25% four times in five, though small ones can be far off."}, "notes": ["The gradients are for atoms at rest. Vzz is the tensor's principal value of largest size. A coupling is the size of eQVzz/h, for the isotope's tabulated quadrupole moment Q (Stone, IAEA, INDC(NDS)-0833, 2021). A site's number counts its element's sites in the structure's order.", "The remaining notes are on the crystal's structure and ground state.", "The gap in r²SCAN is typically 20 to 30% too narrow, by our tests."], "structure": {"cell": {"a": 8.02, "b": 5.197, "c": 7.739, "beta": 94.76}, "sites": [["Ba", "2a", 0, 0, 0], ["Si", "2c", 0, 0, 0.5], ["As", "4i", 0.3687, 0, 0.6878], ["O", "4i", 0.2176, 0, 0.5252], ["O", "4i", 0.3178, 0, 0.8915], ["O", "8j", -0.0062, 0.2377, 0.668]], "relaxed_in": "r²SCAN", "starting_structure": "a calculated one from the Open Quantum Materials Database"}, "values": {"sites": {"Ba": {"Vzz_1e21_V_per_m2": -12.5, "asymmetry": 0.21, "isotope": "137Ba", "quadrupole_coupling_size_MHz": 71.3, "highest_NQR_line_MHz": 35.9}, "Si": {"Vzz_1e21_V_per_m2": -1.39, "asymmetry": 0.33}, "As": {"Vzz_1e21_V_per_m2": -6.08, "asymmetry": 0.06, "Vzz_axis": "towards a neighbouring O", "isotope": "75As", "quadrupole_coupling_size_MHz": 45.7, "highest_NQR_line_MHz": 22.9}, "O1": {"Vzz_1e21_V_per_m2": 15.5, "asymmetry": 0.43, "isotope": "17O", "quadrupole_coupling_size_MHz": 9.58, "highest_NQR_line_MHz": 2.78}, "O2": {"Vzz_1e21_V_per_m2": 13.5, "asymmetry": 0.01, "isotope": "17O", "quadrupole_coupling_size_MHz": 8.35, "highest_NQR_line_MHz": 2.51}, "O3": {"Vzz_1e21_V_per_m2": 13.6, "asymmetry": 0.41, "isotope": "17O", "quadrupole_coupling_size_MHz": 8.42, "highest_NQR_line_MHz": 2.45}}}, "ground_state": {"method": "r²SCAN", "program": "dft", "energy_above_hull_meV_per_atom": 42, "magnetic_order": "none"}, "notes_on_the_results": {"notes": ["By Löwdin's projections, As's p orbital along the axis of Vzz holds 0.65 electrons, and the two across it 0.66 each on average. These counts move charge from anions to cations, so they compare only between sites with like neighbours, and to about 0.03 electron. In our tests an imbalance of under 0.2 electron followed the gradient poorly."]}, "run_times": {"this_property": ["r²SCAN single point with electric field gradients (12 atoms, 256 k-points): 15 s on 4 vCPUs (AMD EPYC).", "r²SCAN single point (12 atoms, 256 k-points): 19 s on 4 vCPUs (AMD EPYC).", "Together these used 2.3 vCPU-minutes."]}}